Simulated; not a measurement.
{"formula": "C6H3I3", "space_group": "P2_12_12_1", "property": "orbital make-up of the electronic states", "method": {"name": "r²SCAN+rVV10, with Löwdin's projections of the states", "program": "our DFT code", "known_error": "In our tests on 61 crystals, our DFT code and VASP agreed within 0.05 eV on a centre and 1 point on a share nine times in ten, but another choice of orbitals often changes a share by 10 to 60% of itself, and typically moves a centre by 0.1 eV, or by 0.3 for an early metal's d and 0.7 for a metal's p."}, "notes": ["Our DFT code projects the states on free atoms' orbitals, made orthogonal by Löwdin's method, and our own script averages over energy, so counts and shares are approximate.", "A shell's centre is the mean energy of the middle 80% of its filled states, over all its element's atoms, and its marks are the means around their 10% and 90% points. Its count includes its share of the bonds, so a formally empty shell has one too.", "Energies are from the valence-band top, and states are counted down to −12 eV, or −17 for C 2p and I 5p. A shell may have gaps between its marks, so its centre is a mean and needn't be a level. Weight in a distant band can pull a mark far out, and the centre too.", "The shares of the highest filled and the lowest empty state are means over any states that are degenerate with them. Those within 0.3 eV can differ, since a flatter band nearby can outweigh that state.", "The rest of the states lies in shells that aren't named, such as most elements' outer s, or in no orbital, as between the atoms.", "These states are calculated without spin–orbit coupling, which would split I 5p.", "The remaining notes are on the crystal's structure and ground state.", "In a crystal of molecules, the gap in r²SCAN+rVV10 was typically 35 to 45% narrower than by G₀W₀ in our tests.", "With spin–orbit coupling a gap in r²SCAN+rVV10 is usually too narrow, so it needn't be nearer the real one than the gap without."], "caution": "The crystal's structure or ground state is in some doubt; see the notes after the results.", "values": {"filled_shells": {"C 2p": {"electrons_per_atom": 3.1, "centre_eV": null, "lower_mark_eV": null, "upper_mark_eV": -1.3}, "H 1s": {"electrons_per_atom": 0.7, "centre_eV": -5.87, "lower_mark_eV": -8.8, "upper_mark_eV": -3.3}, "I 5p": {"electrons_per_atom": 5.0, "centre_eV": -1.62, "lower_mark_eV": -4.5, "upper_mark_eV": -0.3}}, "shares_within_0.3_eV_of_the_valence_band_top_percent": {"I 5p": 68, "C 2p": 31, "the rest": 1}, "shares_within_0.3_eV_of_the_conduction_band_bottom_percent": {"I 5p": 44, "C 2p": 22, "H 1s": 5, "the rest": 29}, "shares_of_the_highest_filled_state_percent": {"I 5p": 70, "C 2p": 29, "the rest": 1}, "shares_of_the_lowest_empty_state_percent": {"I 5p": 43, "C 2p": 22, "H 1s": 6, "the rest": 29}}, "structure": {"cell": {"a": 4.31, "b": 14.163, "c": 14.393}, "sites": [["C", "4a", 0.007, 0.1849, 0.2809], ["C", "4a", 0.0649, 0.5982, 0.2587], ["C", "4a", 0.0967, 0.7698, 0.2562], ["C", "4a", 0.1388, 0.3189, 0.8773], ["C", "4a", 0.219, 0.2339, 0.8354], ["C", "4a", 0.2502, 0.4018, 0.8378], ["H", "4a", 0.0179, 0.0329, 0.2716], ["H", "4a", -0.0078, 0.3207, 0.9384], ["H", "4a", 0.0389, 0.8364, 0.2237], ["I", "4a", 0.0541, 0.1074, 0.8937], ["I", "4a", 0.1312, 0.5311, 0.8996], ["I", "4a", 0.2365, 0.8115, 0.9051]], "relaxed_in": "r²SCAN+rVV10", "starting_structure": "a measured one from the Crystallography Open Database"}, "ground_state": {"method": "r²SCAN+rVV10", "program": "our DFT code", "energy_above_hull_meV_per_atom": 263, "magnetic_order": "none"}, "notes_on_the_results": {"notes": ["Part of C 2p lies far down, among the s bands, which pull its lower mark down to −11.9 eV, and can pull its centre too, which comes out at −5.50 eV, so neither is given as a value.", "The remaining notes are on the crystal's structure and ground state.", "The ground state's band edges weren't searched for again with spin–orbit coupling, so its gap with that may be too wide."]}, "run_times": {"this_property": ["Our DFT code, r²SCAN+rVV10 single point with density of states (48 atoms, 54 k-points, 208-point k-mesh for the density of states): 9.7 min on 16 vCPUs (Intel Xeon)."]}}